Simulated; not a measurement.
{"material": "amorphous Si₀.₉Ho₀.₁O₁.₉₅ on Si", "family": "amorphous insulators on silicon, germanium and other cubic channels", "design": {"channel": "Si", "host": "Si", "guest": "Ho", "share": 0.1, "nitrogen": 0}, "what": "one periodic stack of amorphous Si₀.₉Ho₀.₁O₁.₉₅ and Si(001), with two interfaces", "formula": "Ho4O98Si126", "method": "A stack is periodic, with two abrupt interfaces on Si(001), and has no native oxide, interlayer, hydrogen or fixed charge. The insulator has just enough extra anions to take the electrons of the faces' cut bonds. The insulator was melted and quenched between the faces by the learned potential PET-MAD, with every mass set to 25 u, under restraints that keep the channel whole, its back bonds free of anions, the anions apart and the film unpolarised. Then r²SCAN relaxed it for up to about eight steps at one k-point, with the channel's inner planes held, and lined up the two sides by the potentials at their atoms. The insulator's edges are medians over 6 cells of the glass alone, which PET-MAD quenched and r²SCAN relaxed. They are from PBE0 with 1/ε∞ of exact exchange, in one snapshot of PET-MAD's zero-point and 300 K vibrations. The channel's edges are HSE06's at r²SCAN's lattice, with the valence edge raised as spin–orbit coupling raises r²SCAN's. The code is our DFT code, but for the channel's lattice and spin–orbit shift and the glass's ε∞, which are VASP's.", "check_against_measurements": {"summary": "This method failed its check, against internal photoemission from one group on 12 channels and photoemission from seven groups on silicon. Between channels, a change in the insulator's conduction edge over the channel's valence edge was 0.68 eV off (root mean square), where 0.5 was allowed and predicting no change gives 0.70. A change of insulator was 0.69 eV off for electrons, against 0.64, and 0.87 for holes, against 0.92. Without silica, both were about twice as far off as predicting no change. Against internal photoemission, the conduction edges of insulators other than silica lay 0.5 eV too low on silicon, on average, and 0.5 eV too high on germanium. Barriers for holes were 0.7 eV too high on average, and Al₂O₃'s and HfO₂'s on silicon 0.9 to 2.3 eV too high. Nine of the alloy channels weren't compared, SiGe among them. The channel's gap, which the barrier for electrons subtracts, is unchecked, as are the density, the permittivity and the bonds.", "properties": {}}, "known_limit": "Where our DFT code holds a lanthanide's 4f shell in the core, it uses pslibrary's PAW files with an added f projector. That projector was set by agreement with VASP, so a repeat in VASP isn't wholly independent.", "caveats": ["The potential feels no long-range field, and it sets where the ions near the interface end up, and so the interface's dipole. Melting eight pairs again in r²SCAN moved their mean barriers by up to 0.7 eV, and the standard errors leave that out.", "A stack has a gap if r²SCAN gives it over 0.3 eV at its one k-point. The others are averaged in, and the mean is unsound if they are the majority.", "The learned potential treated Ho as Y. DFT has Ho with its 4f shell in the core, so the edges leave out any 4f levels.", "By our own rule, a cell is partly crystallised if its cations' strongest Bragg peak is over half a perfect crystal's. Glassy ones have 0.15 to 0.4 of it, and some lie between.", "The hybrid's gaps of these glasses can miss those of real films by about 2 eV either way. Silica's is 9.9 eV against a measured 8.9 (Afanas'ev and Stesmans, 2000)."], "against_photoemission": "This very pair wasn't compared. In the check's SiO₂ on Si, the insulator's conduction edge over the channel's valence edge is 0.11 eV below the median of 3 series of measurements (whose values span 0.2 eV), and the barrier for holes is 1.13 eV above the median of 5 series of measurements (whose values span 0.5 eV). This design may miss by another amount.", "this_stack": {"electron_barrier_ev": 3.775, "hole_barrier_ev": 3.808, "r2scan_gap_at_one_k_point_ev": 0.151}, "mean_of_all_stacks": {"electron_barrier_ev": 2.979, "hole_barrier_ev": 4.605, "percent_with_a_gap": 50.0}, "partly_crystallised": false, "strongest_bragg_peak_of_the_cations": 0.174, "mean_atom_of_the_channel_faces": {"bonds_to_insulator_anions": 2.062, "bonds_to_insulator_cations": 0.062, "bonds_along_the_face": 0.0, "share_with_under_four_bonds": 0.0}, "largest_force_left_ev_angstrom": 0.534, "quench_ps": 13.8, "structure_from_learned_potential": {"lattice_angstrom": [[10.88, 0.0, 0.0], [0.0, 10.88, 0.0], [0.0, 0.0, 32.5]], "sites_fractional": [["Si", 0.0174, 0.0158, 0.4194], ["Si", 0.2148, 0.2315, 0.4209], ["Si", 0.0107, 0.4877, 0.419], ["Si", 0.2245, 0.7052, 0.4151], ["Si", 0.5061, 0.0087, 0.4138], ["Si", 0.7793, 0.2894, 0.4188], ["Si", 0.5423, 0.5157, 0.4221], ["Si", 0.7407, 0.7296, 0.4236], ["Si", 0.1242, 0.3673, 0.3735], ["Si", 0.3707, 0.1345, 0.3781], ["Si", 0.1282, 0.8713, 0.3787], ["Si", 0.3851, 0.6127, 0.3796], ["Si", 0.6331, 0.3792, 0.3749], ["Si", 0.871, 0.1249, 0.38], ["Si", 0.6262, 0.8646, 0.3786], ["Si", 0.8805, 0.6236, 0.3796], ["Si", 0.9949, 0.2441, 0.3345], ["Si", 0.2506, 0.0009, 0.3362], ["Si", 0.9991, 0.7513, 0.3361], ["Si", 0.2542, 0.4959, 0.3355], ["Si", 0.4999, 0.254, 0.3356], ["Si", 0.748, 0.9982, 0.337], ["Si", 0.4989, 0.7454, 0.3359], ["Si", 0.7553, 0.5062, 0.3345], ["Si", 0.125, 0.125, 0.2929], ["Si", 0.375, 0.375, 0.2929], ["Si", 0.125, 0.625, 0.2929], ["Si", 0.375, 0.875, 0.2929], ["Si", 0.625, 0.125, 0.2929], ["Si", 0.875, 0.375, 0.2929], ["Si", 0.625, 0.625, 0.2929], ["Si", 0.875, 0.875, 0.2929], ["Si", 0.0, 0.0, 0.2511], ["Si", 0.25, 0.25, 0.2511], ["Si", 0.0, 0.5, 0.2511], ["Si", 0.25, 0.75, 0.2511], ["Si", 0.5, 0.0, 0.2511], ["Si", 0.75, 0.25, 0.2511], ["Si", 0.5, 0.5, 0.2511], ["Si", 0.75, 0.75, 0.2511], ["Si", 0.125, 0.375, 0.2092], ["Si", 0.375, 0.125, 0.2092], ["Si", 0.125, 0.875, 0.2092], ["Si", 0.375, 0.625, 0.2092], ["Si", 0.625, 0.375, 0.2092], ["Si", 0.875, 0.125, 0.2092], ["Si", 0.625, 0.875, 0.2092], ["Si", 0.875, 0.625, 0.2092], ["Si", 0.0, 0.25, 0.1674], ["Si", 0.25, 0.0, 0.1674], ["Si", 0.0, 0.75, 0.1674], ["Si", 0.25, 0.5, 0.1674], ["Si", 0.5, 0.25, 0.1674], ["Si", 0.75, 0.0, 0.1674], ["Si", 0.5, 0.75, 0.1674], ["Si", 0.75, 0.5, 0.1674], ["Si", 0.125, 0.125, 0.1255], ["Si", 0.375, 0.375, 0.1255], ["Si", 0.125, 0.625, 0.1255], ["Si", 0.375, 0.875, 0.1255], ["Si", 0.625, 0.125, 0.1255], ["Si", 0.875, 0.375, 0.1255], ["Si", 0.625, 0.625, 0.1255], ["Si", 0.875, 0.875, 0.1255], ["Si", 0.9988, 0.997, 0.0823], ["Si", 0.2452, 0.2519, 0.0841], ["Si", 0.9955, 0.4996, 0.0839], ["Si", 0.2463, 0.7562, 0.0848], ["Si", 0.4963, 0.0075, 0.0817], ["Si", 0.7472, 0.2521, 0.0808], ["Si", 0.5021, 0.4993, 0.0855], ["Si", 0.7506, 0.7573, 0.0822], ["Si", 0.1145, 0.3702, 0.0419], ["Si", 0.3688, 0.1368, 0.0395], ["Si", 0.1224, 0.869, 0.039], ["Si", 0.3767, 0.6301, 0.0478], ["Si", 0.6191, 0.3828, 0.039], ["Si", 0.8768, 0.1246, 0.04], ["Si", 0.6261, 0.8883, 0.0396], ["Si", 0.8812, 0.63, 0.0413], ["Si", 0.0161, 0.226, 0.9951], ["Si", 0.2239, 0.0218, 0.0008], ["Si", 0.0417, 0.7034, 0.996], ["Si", 0.2486, 0.5041, 0.0098], ["Si", 0.4528, 0.3025, 0.9985], ["Si", 0.756, 0.0078, 0.9946], ["Si", 0.5126, 0.737, 0.0051], ["Si", 0.7254, 0.5388, 0.002], ["O", 0.7849, 0.6639, 0.5805], ["Si", 0.2451, 0.9693, 0.5517], ["Si", 0.3211, 0.1925, 0.6548], ["Si", 0.3481, 0.7995, 0.7729], ["O", 0.2306, 0.8041, 0.7413], ["O", 0.7471, 0.3188, 0.9142], ["O", 0.5859, 0.7811, 0.8563], ["O", 0.6296, 0.2832, 0.8235], ["Si", 0.5653, 0.5745, 0.645], ["Si", 0.1509, 0.5414, 0.5642], ["O", 0.0035, 0.553, 0.5727], ["O", 0.1837, 0.4265, 0.5348], ["O", 0.4545, 0.3066, 0.7669], ["O", 0.9584, 0.9651, 0.4627], ["O", 0.1526, 0.6019, 0.9868], ["Si", 0.1783, 0.3324, 0.7102], ["O", 0.7656, 0.3124, 0.7047], ["O", 0.3937, 0.9858, 0.5512], ["O", 0.3482, 0.4088, 0.9868], ["O", 0.0046, 0.9775, 0.6173], ["O", 0.1594, 0.0914, 0.5531], ["O", 0.5036, 0.2537, 0.9549], ["O", 0.5162, 0.2161, 0.4984], ["O", 0.4922, 0.4865, 0.8218], ["O", 0.2245, 0.0867, 0.6396], ["O", 0.6515, 0.3903, 0.5344], ["Si", 0.896, 0.2924, 0.9065], ["O", 0.7873, 0.512, 0.9582], ["O", 0.4414, 0.7839, 0.9644], ["Ho", 0.4329, 0.1172, 0.7567], ["O", 0.9098, 0.6076, 0.6465], ["O", 0.3446, 0.6558, 0.8605], ["Si", 0.5768, 0.135, 0.9369], ["O", 0.3055, 0.857, 0.8169], ["Si", 0.5909, 0.1492, 0.6294], ["O", 0.2846, 0.2199, 0.7028], ["Si", 0.3653, 0.5642, 0.8211], ["O", 0.7021, 0.1137, 0.9638], ["O", 0.201, 0.8918, 0.5129], ["O", 0.7862, 0.8927, 0.6042], ["O", 0.8612, 0.0978, 0.7176], ["O", 0.2323, 0.4546, 0.6872], ["O", 0.9162, 0.4396, 0.8942], ["O", 0.5817, 0.146, 0.8888], ["O", 0.0482, 0.4623, 0.4686], ["O", 0.7736, 0.6978, 0.8239], ["Si", 0.5382, 0.9577, 0.559], ["Si", 0.8874, 0.8298, 0.9291], ["O", 0.5852, 0.5099, 0.6004], ["O", 0.7815, 0.7544, 0.9063], ["O", 0.6242, 0.7131, 0.639], ["Si", 0.5536, 0.3781, 0.7941], ["O", 0.4604, 0.8847, 0.7575], ["O", 0.9649, 0.2643, 0.9503], ["O", 0.6212, 0.2741, 0.605], ["O", 0.1675, 0.3513, 0.7578], ["Ho", 0.64, 0.8925, 0.8028], ["O", 0.0318, 0.7425, 0.4855], ["Si", 0.1736, 0.7503, 0.5011], ["O", 0.9158, 0.8735, 0.5381], ["O", 0.4961, 0.0758, 0.8158], ["O", 0.6188, 0.1172, 0.7358], ["O", 0.0097, 0.7173, 0.7162], ["Si", 0.4024, 0.9084, 0.9402], ["Si", 0.9225, 0.8429, 0.4886], ["O", 0.196, 0.6643, 0.5406], ["Si", 0.9136, 0.0082, 0.7569], ["Si", 0.8807, 0.5637, 0.5996], ["Si", 0.6672, 0.3993, 0.5833], ["Si", 0.6114, 0.1413, 0.8397], ["Ho", 0.9311, 0.6891, 0.7882], ["O", 0.7994, 0.7858, 0.4671], ["O", 0.0892, 0.2857, 0.827], ["O", 0.9496, 0.1085, 0.7921], ["Ho", 0.9252, 0.2291, 0.6478], ["O", 0.221, 0.5307, 0.6078], ["O", 0.1227, 0.1239, 0.9863], ["O", 0.6352, 0.6279, 0.4362], ["O", 0.8208, 0.897, 0.7656], ["O", 0.0181, 0.8289, 0.821], ["Si", 0.3061, 0.7998, 0.8629], ["O", 0.5834, 0.8182, 0.5686], ["O", 0.6553, 0.446, 0.7628], ["O", 0.2654, 0.7217, 0.4634], ["O", 0.3924, 0.8819, 0.8926], ["O", 0.6373, 0.505, 0.6818], ["O", 0.6221, 0.0865, 0.4375], ["Si", 0.3017, 0.4668, 0.6434], ["Si", 0.1082, 0.8361, 0.7167], ["Si", 0.6025, 0.3372, 0.4907], ["O", 0.8329, 0.9095, 0.9676], ["O", 0.6157, 0.6365, 0.9917], ["O", 0.2733, 0.9571, 0.9592], ["Si", 0.701, 0.698, 0.8674], ["O", 0.1493, 0.8678, 0.67], ["O", 0.502, 0.0122, 0.9505], ["Si", 0.1496, 0.9578, 0.6313], ["O", 0.9219, 0.1922, 0.872], ["O", 0.3742, 0.6536, 0.7803], ["O", 0.8102, 0.4267, 0.5995], ["O", 0.1, 0.0446, 0.8503], ["Si", 0.7743, 0.4686, 0.9106], ["O", 0.7213, 0.0476, 0.8313], ["O", 0.038, 0.2605, 0.5972], ["O", 0.4195, 0.5562, 0.652], ["O", 0.9033, 0.0978, 0.5624], ["O", 0.8409, 0.5472, 0.7225], ["O", 0.5818, 0.0389, 0.5976], ["O", 0.9856, 0.738, 0.9517], ["Si", 0.7216, 0.453, 0.7194], ["O", 0.1166, 0.6053, 0.414], ["Si", 0.0611, 0.902, 0.8608], ["O", 0.7221, 0.2912, 0.4657], ["Si", 0.7296, 0.163, 0.7098], ["O", 0.7113, 0.1321, 0.6593], ["Si", 0.1268, 0.4114, 0.802], ["O", 0.0301, 0.2556, 0.5137], ["O", 0.0251, 0.5156, 0.7965], ["O", 0.2174, 0.8913, 0.5935], ["Si", 0.1215, 0.3614, 0.4948], ["O", 0.522, 0.438, 0.4653], ["O", 0.3259, 0.3219, 0.6296], ["O", 0.2292, 0.2992, 0.466], ["O", 0.4641, 0.1462, 0.656], ["O", 0.0561, 0.2848, 0.6878], ["Si", 0.695, 0.7716, 0.5987], ["Si", 0.5474, 0.0796, 0.4816], ["O", 0.1224, 0.1167, 0.4313], ["Si", 0.0155, 0.1579, 0.8342], ["O", 0.252, 0.4685, 0.8213], ["Si", 0.9672, 0.5798, 0.6937], ["O", 0.0396, 0.9531, 0.7359], ["O", 0.8912, 0.3846, 0.4211], ["O", 0.171, 0.8226, 0.8821], ["O", 0.9579, 0.916, 0.8972], ["Si", 0.901, 0.956, 0.5795], ["O", 0.6116, 0.0031, 0.5184], ["Si", 0.0355, 0.1792, 0.5563], ["O", 0.6861, 0.554, 0.8839], ["O", 0.4376, 0.9954, 0.4605]]}, "structure_after_r2scan": {"lattice_angstrom": [[10.88, 0.0, 0.0], [0.0, 10.88, 0.0], [0.0, 0.0, 32.5]], "sites_fractional": [["Si", 0.0174, 0.0162, 0.4201], ["Si", 0.2181, 0.2295, 0.4223], ["Si", 0.0164, 0.4835, 0.4203], ["Si", 0.2238, 0.7042, 0.4165], ["Si", 0.5126, 0.0124, 0.4145], ["Si", 0.7798, 0.2943, 0.418], ["Si", 0.5417, 0.5173, 0.4214], ["Si", 0.7437, 0.728, 0.4229], ["Si", 0.1298, 0.3644, 0.3731], ["Si", 0.3722, 0.1331, 0.3781], ["Si", 0.128, 0.8712, 0.3794], ["Si", 0.3844, 0.614, 0.3796], ["Si", 0.6305, 0.3799, 0.3742], ["Si", 0.8721, 0.1265, 0.3804], ["Si", 0.6286, 0.8658, 0.3785], ["Si", 0.88, 0.6257, 0.3774], ["Si", 0.9957, 0.2446, 0.335], ["Si", 0.25, 0.0001, 0.3366], ["Si", 0.0013, 0.7527, 0.3359], ["Si", 0.2551, 0.4971, 0.3356], ["Si", 0.4996, 0.2532, 0.3354], ["Si", 0.7496, 0.9999, 0.3371], ["Si", 0.4998, 0.7462, 0.3362], ["Si", 0.7548, 0.5055, 0.3344], ["Si", 0.125, 0.125, 0.2929], ["Si", 0.375, 0.375, 0.2929], ["Si", 0.125, 0.625, 0.2929], ["Si", 0.375, 0.875, 0.2929], ["Si", 0.625, 0.125, 0.2929], ["Si", 0.875, 0.375, 0.2929], ["Si", 0.625, 0.625, 0.2929], ["Si", 0.875, 0.875, 0.2929], ["Si", 0.0, 0.0, 0.2511], ["Si", 0.25, 0.25, 0.2511], ["Si", 0.0, 0.5, 0.2511], ["Si", 0.25, 0.75, 0.2511], ["Si", 0.5, 0.0, 0.2511], ["Si", 0.75, 0.25, 0.2511], ["Si", 0.5, 0.5, 0.2511], ["Si", 0.75, 0.75, 0.2511], ["Si", 0.125, 0.375, 0.2092], ["Si", 0.375, 0.125, 0.2092], ["Si", 0.125, 0.875, 0.2092], ["Si", 0.375, 0.625, 0.2092], ["Si", 0.625, 0.375, 0.2092], ["Si", 0.875, 0.125, 0.2092], ["Si", 0.625, 0.875, 0.2092], ["Si", 0.875, 0.625, 0.2092], ["Si", 0.0, 0.25, 0.1674], ["Si", 0.25, 0.0, 0.1674], ["Si", 0.0, 0.75, 0.1674], ["Si", 0.25, 0.5, 0.1674], ["Si", 0.5, 0.25, 0.1674], ["Si", 0.75, 0.0, 0.1674], ["Si", 0.5, 0.75, 0.1674], ["Si", 0.75, 0.5, 0.1674], ["Si", 0.125, 0.125, 0.1255], ["Si", 0.375, 0.375, 0.1255], ["Si", 0.125, 0.625, 0.1255], ["Si", 0.375, 0.875, 0.1255], ["Si", 0.625, 0.125, 0.1255], ["Si", 0.875, 0.375, 0.1255], ["Si", 0.625, 0.625, 0.1255], ["Si", 0.875, 0.875, 0.1255], ["Si", 0.9991, 0.9964, 0.0825], ["Si", 0.2453, 0.2507, 0.0841], ["Si", 0.9958, 0.4984, 0.084], ["Si", 0.2473, 0.755, 0.0852], ["Si", 0.4974, 0.0064, 0.0819], ["Si", 0.7473, 0.2507, 0.0812], ["Si", 0.5024, 0.4985, 0.0859], ["Si", 0.7512, 0.7563, 0.0823], ["Si", 0.1127, 0.3675, 0.042], ["Si", 0.3687, 0.134, 0.0397], ["Si", 0.1226, 0.8669, 0.0397], ["Si", 0.3763, 0.628, 0.0484], ["Si", 0.6178, 0.38, 0.0396], ["Si", 0.8752, 0.122, 0.04], ["Si", 0.6261, 0.8858, 0.0395], ["Si", 0.8798, 0.6271, 0.0413], ["Si", 0.016, 0.2216, 0.9958], ["Si", 0.2244, 0.0183, 0.0012], ["Si", 0.0413, 0.7022, 0.9971], ["Si", 0.2476, 0.502, 0.0108], ["Si", 0.4508, 0.3011, 0.9994], ["Si", 0.7555, 0.0045, 0.9943], ["Si", 0.5128, 0.7333, 0.0057], ["Si", 0.7232, 0.5345, 0.0025], ["O", 0.7737, 0.6611, 0.5739], ["Si", 0.2583, 0.9738, 0.5528], ["Si", 0.3284, 0.1912, 0.653], ["Si", 0.3463, 0.7996, 0.7728], ["O", 0.2248, 0.7989, 0.7431], ["O", 0.7496, 0.3092, 0.9135], ["O", 0.6055, 0.7716, 0.8504], ["O", 0.6326, 0.2852, 0.8253], ["Si", 0.5611, 0.573, 0.6443], ["Si", 0.1477, 0.5435, 0.5649], ["O", 0.0004, 0.5597, 0.572], ["O", 0.1817, 0.4283, 0.5355], ["O", 0.4543, 0.3044, 0.77], ["O", 0.9573, 0.9652, 0.4627], ["O", 0.152, 0.6006, 0.988], ["Si", 0.1925, 0.323, 0.7113], ["O", 0.771, 0.3195, 0.7056], ["O", 0.4056, 0.9986, 0.5485], ["O", 0.3467, 0.4071, 0.9877], ["O", 0.0221, 0.9475, 0.6125], ["O", 0.1699, 0.0936, 0.5555], ["O", 0.5011, 0.2517, 0.9558], ["O", 0.5231, 0.2215, 0.4981], ["O", 0.4952, 0.4878, 0.8229], ["O", 0.2319, 0.0835, 0.6401], ["O", 0.6555, 0.4041, 0.5325], ["Si", 0.8995, 0.2871, 0.9064], ["O", 0.7852, 0.4997, 0.9595], ["O", 0.4395, 0.7812, 0.9656], ["Ho", 0.4357, 0.119, 0.7561], ["O", 0.8924, 0.6349, 0.6426], ["O", 0.3489, 0.6546, 0.8608], ["Si", 0.5741, 0.133, 0.9378], ["O", 0.3089, 0.856, 0.8176], ["Si", 0.6031, 0.1507, 0.6268], ["O", 0.3053, 0.2184, 0.7021], ["Si", 0.368, 0.5641, 0.8212], ["O", 0.6988, 0.1132, 0.9653], ["O", 0.2106, 0.8939, 0.5143], ["O", 0.7914, 0.8838, 0.6029], ["O", 0.857, 0.0969, 0.7209], ["O", 0.2339, 0.4501, 0.688], ["O", 0.9173, 0.435, 0.8954], ["O", 0.576, 0.1434, 0.8895], ["O", 0.0465, 0.4522, 0.469], ["O", 0.801, 0.6586, 0.8274], ["Si", 0.548, 0.9621, 0.5579], ["Si", 0.8878, 0.8255, 0.9283], ["O", 0.5787, 0.5008, 0.6009], ["O", 0.7848, 0.7449, 0.9063], ["O", 0.6208, 0.7098, 0.6358], ["Si", 0.5552, 0.378, 0.7955], ["O", 0.4558, 0.8882, 0.7571], ["O", 0.9656, 0.2585, 0.9508], ["O", 0.6319, 0.2675, 0.5979], ["O", 0.1853, 0.3401, 0.759], ["Ho", 0.6355, 0.9029, 0.8025], ["O", 0.0422, 0.7464, 0.4829], ["Si", 0.1804, 0.754, 0.5021], ["O", 0.917, 0.8604, 0.5369], ["O", 0.5057, 0.0746, 0.8146], ["O", 0.6143, 0.1273, 0.7317], ["O", 0.0218, 0.6953, 0.7109], ["Si", 0.4024, 0.9052, 0.9408], ["Si", 0.927, 0.8393, 0.488], ["O", 0.1968, 0.665, 0.541], ["Si", 0.9105, 0.001, 0.7569], ["Si", 0.8744, 0.576, 0.5974], ["Si", 0.6696, 0.4014, 0.5819], ["Si", 0.6151, 0.143, 0.841], ["Ho", 0.9396, 0.6773, 0.7861], ["O", 0.8061, 0.7796, 0.4654], ["O", 0.095, 0.2794, 0.8264], ["O", 0.9589, 0.0979, 0.7918], ["Ho", 0.9329, 0.3031, 0.6539], ["O", 0.2129, 0.5295, 0.609], ["O", 0.1233, 0.1204, 0.9872], ["O", 0.6384, 0.6265, 0.4345], ["O", 0.8125, 0.8954, 0.7679], ["O", 0.0236, 0.8209, 0.8197], ["Si", 0.309, 0.7976, 0.8633], ["O", 0.5842, 0.8196, 0.5654], ["O", 0.6523, 0.446, 0.763], ["O", 0.2711, 0.7215, 0.4639], ["O", 0.3989, 0.8763, 0.8931], ["O", 0.6306, 0.5035, 0.6817], ["O", 0.6272, 0.0936, 0.4368], ["Si", 0.2987, 0.4661, 0.6438], ["Si", 0.1073, 0.8222, 0.7145], ["Si", 0.6057, 0.3445, 0.4904], ["O", 0.8289, 0.9088, 0.9654], ["O", 0.6161, 0.6341, 0.9915], ["O", 0.2727, 0.954, 0.9593], ["Si", 0.7135, 0.6839, 0.8659], ["O", 0.1618, 0.8638, 0.6702], ["O", 0.5009, 0.0095, 0.9517], ["Si", 0.1627, 0.9509, 0.6309], ["O", 0.9294, 0.1882, 0.8719], ["O", 0.3765, 0.6541, 0.7806], ["O", 0.8096, 0.4356, 0.5993], ["O", 0.1054, 0.0377, 0.8502], ["Si", 0.774, 0.4598, 0.9113], ["O", 0.7261, 0.0503, 0.8336], ["O", 0.0296, 0.2584, 0.5985], ["O", 0.4143, 0.5592, 0.6509], ["O", 0.916, 0.0824, 0.5604], ["O", 0.8324, 0.5586, 0.721], ["O", 0.5965, 0.033, 0.5977], ["O", 0.9866, 0.7388, 0.9529], ["Si", 0.7188, 0.4588, 0.7198], ["O", 0.1158, 0.6028, 0.4156], ["Si", 0.0635, 0.8949, 0.8597], ["O", 0.7265, 0.3015, 0.4649], ["Si", 0.7335, 0.1676, 0.7085], ["O", 0.72, 0.1456, 0.6579], ["Si", 0.1346, 0.4045, 0.8012], ["O", 0.0359, 0.2485, 0.5152], ["O", 0.0327, 0.5058, 0.7924], ["O", 0.2455, 0.8924, 0.5944], ["Si", 0.1231, 0.3558, 0.4967], ["O", 0.5205, 0.4406, 0.4643], ["O", 0.3235, 0.3229, 0.6286], ["O", 0.2327, 0.2981, 0.4669], ["O", 0.472, 0.151, 0.6503], ["O", 0.0756, 0.2613, 0.6904], ["Si", 0.6932, 0.7699, 0.596], ["Si", 0.5553, 0.0846, 0.4819], ["O", 0.1226, 0.1174, 0.4314], ["Si", 0.0216, 0.1515, 0.8338], ["O", 0.2551, 0.468, 0.8218], ["Si", 0.9523, 0.5711, 0.6863], ["O", 0.0258, 0.9319, 0.7334], ["O", 0.8908, 0.3926, 0.4172], ["O", 0.174, 0.8193, 0.8824], ["O", 0.9585, 0.9092, 0.8956], ["Si", 0.9101, 0.9435, 0.579], ["O", 0.6242, 0.0089, 0.5175], ["Si", 0.0389, 0.1731, 0.5589], ["O", 0.6828, 0.5461, 0.8862], ["O", 0.4456, 0.999, 0.4608]]}, "definitions": "The barrier for holes is the channel's valence edge less the insulator's, and that for electrons is the insulator's conduction edge less the channel's. By our own rule, the glass's valence edge passes over one filled level for every 20 anions, which in oxides usually puts it 0.2 to 0.7 eV under the highest, and with nitrogen can put it further. Its conduction edge passes over up to as many empty levels that are spread over fewer than ten atoms.", "run_times": ["r²SCAN and HSE06 on the channel's crystal in our DFT code (8 atoms): 26 s on 16 vCPUs (Intel Xeon).", "melt, quench and vibrations of the glass with PET-MAD, 6 runs (115 atoms): 1,109 to 2,383 s each on 4 vCPUs (AMD EPYC, Intel Xeon).", "r²SCAN relaxation of the glass in our DFT code, 6 runs (115 atoms): 134 to 605 s each on 16 vCPUs (AMD EPYC, Intel Xeon).", "levels of the glass in our DFT code, once with HSE06 and twice with dielectric-dependent PBE0, 6 runs (115 atoms): 195 to 886 s each on 16 vCPUs (AMD EPYC, Intel Xeon).", "melt and quench of the insulator on the channel with PET-MAD, 10 runs (228 atoms): 553 to 1,497 s each on 16 vCPUs (AMD EPYC, Intel Xeon).", "r²SCAN relaxation of the stack in our DFT code, 10 runs (228 atoms): 93 to 312 s each on 16 vCPUs (AMD EPYC, Intel Xeon)."]}